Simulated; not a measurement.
{"material": "amorphous SiO₂/largely crystalline HfO₂ with an oxide layer of 50% Al and 50% Dy, at 3.6×10¹⁴ cations/cm²", "family": "thinner and thicker dipole layers between amorphous silica and largely crystalline hafnia", "design": {"dopant": "Al", "codopant": "Dy", "share": 50, "cations": 4}, "added_cations_1e14_per_cm2": {"Al": 1.81, "Dy": 1.81}, "method": "Learned potentials made this structure. NEP89 quenched the two films, and PET-MAD relaxed them, and then, with every mass set to 25 u, melted the middle of the stack at 5000 K, held it at 3200 K for 4.5 ps, cooled it to 1400 K in 9 ps and then to 100 K, and relaxed it. r²SCAN in our DFT code at 500 eV (PAW, Γ point, dipole correction) then relaxed it for up to 12 steps, towards 0.12 eV/Å. Atoms tagged 0 stayed where the potentials put them, and those tagged 2 moved as one body. The undoped stacks' and crystalline oxides' values were calculated beforehand in our DFT code, with the same PAW files. A threshold shift is the vacuum step of a blank, which is the same stack with a layer of HfO₂, less this stack's. The learned potential is poor for open 4f shells, so it melted Y in place of Dy, and only the DFT relaxation tells the two apart. There Dy is trivalent, with its 4f electrons held in the core, so their levels are left out of the gap. The blank's layer has as many cations as this one. What HSE06 adds to the blank is taken from a blank with eight. No cell was tested for whether bonds still join the silica to the hafnia.", "check_against_measurements": "At this dose the method failed its check. With La, Al and Y, mean shifts from the blank were 0.165 V off, where predicting no shift gives 0.166, though the three came out in the measured order. From the stack with no layer, which wasn't the check's zero, they were 0.05 V off. The measured values were interpolated or scaled from other doses, and the other elements and quantities are unchecked at this one. Measured with Al alone, in other stacks: +40 mV for each 10¹⁴/cm² (Suarez-Segovia et al., IEEE Electron Device Letters), and +0.12 V for 0.56 nm of its oxide (Zheng et al., IEEE Transactions on Electron Devices, 2022). Measured with Dy alone, in other stacks: about −0.25 V from a 1 nm cap, of which an unknown share reached the interface (Van Elshocht et al., Journal of Vacuum Science and Technology B 27, 209, 2009).", "limits": "There is no silicon channel, gate metal or fixed charge, and the layer was put at the interface by hand. The potentials have no explicit long-range electrostatics. PET-MAD's energies favour large dipoles more than r²SCAN's do, so it probably exaggerates differences between layers. The slab's free faces can set its gap. The melt's height is fixed by an assumed volume for each oxide, which the added thickness mostly repeats.", "note": "This is one small glass. Its step scatters from glass to glass by 0.6 to 1.2 V, depending on the layer, so only the mean of many is a prediction. A state's shares are as our DFT code divides it among the atoms, and another division would give other shares.", "caution": "Some of these results are doubtful; see the notes after them.", "zero_of_the_shifts": "The blank only adds HfO₂ to HfO₂, which should shift nothing, yet its vacuum step lies 0.21 ± 0.05 V from that of the stack with no layer, for an unknown cause. So the zero of these shifts is unsure by about that much, and those from the blank were mostly more negative than the measured ones. This layer's mean shift is negative from the blank and positive from the stack with no layer, so the calculation doesn't show which way it moves a threshold.", "threshold_shift_of_all_cells_V": {"mean": -0.112, "standard_error": 0.088, "cells": 124, "mean_from_the_stack_with_no_layer": 0.103}, "r2SCAN": {"vacuum_step_hafnia_less_silica_eV": -2.752, "slab_gap_eV": 3.433, "highest_filled_state_shares": {"O": 0.95, "Si": 0.03, "Hf": 0.0, "Dy": 0.01, "Al": 0.01}, "lowest_empty_state_shares": {"O": 0.39, "Si": 0.0, "Hf": 0.61, "Dy": 0.0, "Al": 0.0}, "threshold_shift_V": 1.409, "largest_force_left_eV_per_angstrom": 0.072, "dopants": {"Al": {"effective_coordination_number": 3.92, "oxygen_bond_angstrom": 1.744, "share_of_its_oxygens_on_Si": 0.57, "share_of_its_oxygens_on_Hf": 0.43}, "Dy": {"effective_coordination_number": 4.09, "oxygen_bond_angstrom": 2.207, "share_of_its_oxygens_on_Si": 0.8, "share_of_its_oxygens_on_Hf": 0.2}}, "Si_O_Si_bridges": 41, "oxygens_on_one_Si": 14, "O_O_bonds": 0}, "structure_from_the_learned_potentials": {"cell_angstrom": [10.5, 10.5, 28.0], "elements": "O O O O O Si Si O Si Si Si O Si Si O O O Si O Si Si O O Si Si Si O O O O O Si O O O O O O O O Si O O O Si O O O O O O O O Si O O O Si Si O Si Si Si O Si O Si O O O O O Hf O O O Hf O Hf O O O O O O O Hf O O O Hf Hf O O O O Hf O O O O O O Hf Hf O Hf O Hf O O Hf O O Hf Hf O O Hf O Hf O Hf O Hf O Hf O O Hf O Hf O O Hf O O O O O O O Hf Hf O Dy Al O Al O O Dy O O", "tags": "1010110000001111001011010011000100110011101000010101110010110100101101102112222212121122122122212121111111122221112221122112111222121212212112111111111111", "positions_angstrom": [[1.883, 10.427, 16.297], [6.463, 9.793, 5.463], [2.996, 6.813, 13.688], [7.145, 3.904, 5.844], [4.821, 8.578, 14.688], [9.297, 0.873, 9.208], [5.062, 9.721, 6.301], [4.737, 3.018, 6.387], [2.286, 0.317, 6.381], [1.471, 7.931, 7.65], [6.609, 5.971, 8.736], [3.157, 4.156, 8.117], [1.409, 6.6, 14.054], [0.627, 4.936, 11.584], [1.227, 8.251, 9.24], [7.523, 3.676, 13.174], [5.326, 6.929, 8.362], [5.747, 4.28, 6.579], [0.604, 6.038, 12.759], [3.699, 2.698, 7.577], [0.749, 9.244, 10.445], [4.953, 3.599, 11.027], [3.79, 0.089, 5.745], [7.554, 2.53, 14.285], [8.681, 3.822, 6.412], [6.807, 9.943, 8.73], [9.955, 10.162, 10.017], [4.044, 9.065, 11.468], [4.597, 8.189, 6.191], [6.177, 4.528, 8.13], [0.676, 4.201, 8.756], [4.13, 2.411, 10.347], [8.748, 3.639, 8.032], [8.982, 10.395, 5.524], [0.763, 3.507, 12.277], [6.851, 5.88, 10.299], [1.889, 9.407, 7.092], [8.011, 6.479, 8.015], [9.63, 2.27, 10.004], [7.664, 0.736, 9.211], [2.14, 4.171, 9.417], [4.516, 2.015, 8.796], [9.029, 2.587, 15.027], [9.978, 0.842, 7.74], [9.97, 1.032, 6.124], [5.452, 10.163, 7.84], [8.366, 7.775, 5.701], [2.542, 2.81, 10.195], [2.732, 6.909, 7.397], [1.888, 10.335, 10.896], [0.962, 0.732, 5.517], [3.0, 0.184, 13.375], [4.218, 1.095, 11.257], [3.236, 10.438, 11.804], [9.45, 2.54, 5.765], [2.49, 1.681, 7.254], [5.444, 7.246, 12.403], [7.912, 9.303, 6.042], [5.624, 8.762, 11.546], [6.369, 9.044, 10.087], [9.066, 6.73, 6.756], [4.565, 7.225, 13.884], [4.341, 6.862, 7.052], [4.889, 5.607, 6.147], [7.405, 10.018, 13.79], [9.337, 5.275, 6.074], [9.736, 3.788, 9.351], [6.33, 9.713, 12.62], [0.046, 7.358, 7.086], [1.925, 5.286, 10.596], [9.715, 4.812, 10.648], [7.828, 9.237, 7.676], [9.622, 9.358, 20.997], [9.435, 7.714, 16.859], [5.246, 5.942, 14.683], [0.235, 0.608, 20.718], [6.954, 7.608, 22.088], [5.802, 2.358, 22.527], [4.363, 2.356, 21.008], [2.994, 9.35, 22.47], [9.45, 9.338, 18.866], [0.55, 5.859, 22.533], [1.171, 2.126, 14.905], [5.803, 5.862, 22.527], [6.29, 2.495, 15.277], [9.43, 2.354, 18.882], [6.954, 4.109, 22.093], [2.993, 5.853, 22.481], [4.143, 9.355, 18.811], [0.236, 4.107, 20.721], [9.619, 2.359, 21.0], [2.935, 7.704, 18.449], [2.957, 0.607, 20.522], [5.483, 4.106, 20.711], [2.994, 2.349, 22.486], [4.05, 5.847, 18.804], [9.621, 5.859, 20.996], [6.531, 4.492, 17.435], [0.55, 2.356, 22.537], [6.98, 9.601, 18.063], [9.681, 0.545, 16.9], [1.432, 7.571, 17.165], [0.71, 8.003, 14.492], [5.411, 2.521, 17.022], [0.141, 5.991, 16.941], [1.621, 9.556, 18.68], [0.373, 9.285, 17.146], [5.484, 7.605, 20.702], [4.365, 5.854, 21.007], [2.96, 7.594, 20.522], [8.241, 2.362, 22.465], [8.072, 7.787, 18.319], [6.87, 10.021, 15.325], [4.13, 2.324, 18.854], [1.702, 7.604, 22.107], [1.701, 4.103, 22.113], [8.21, 4.108, 20.508], [1.366, 5.325, 18.349], [5.167, 5.853, 16.71], [8.21, 0.612, 20.508], [6.951, 0.609, 22.091], [8.997, 5.9, 18.771], [2.948, 0.564, 18.215], [8.241, 9.359, 22.458], [2.811, 4.017, 18.429], [4.02, 4.05, 16.789], [8.287, 0.588, 18.415], [2.958, 4.096, 20.529], [0.551, 9.356, 22.534], [4.367, 9.355, 20.999], [1.71, 2.335, 17.83], [1.703, 0.604, 22.109], [7.832, 1.1, 13.459], [0.238, 7.609, 20.713], [8.229, 3.985, 18.388], [5.803, 9.358, 22.521], [8.242, 5.862, 22.46], [7.013, 2.126, 18.153], [8.212, 7.606, 20.505], [9.676, 4.144, 16.967], [6.582, 7.285, 17.1], [5.481, 0.608, 20.706], [0.048, 2.34, 16.483], [5.49, 9.216, 16.497], [4.553, 0.618, 16.862], [10.12, 2.023, 13.095], [1.807, 0.471, 14.576], [1.126, 5.563, 15.294], [10.291, 8.922, 13.303], [0.27, 8.442, 11.72], [0.327, 0.056, 13.696], [6.165, 4.953, 12.028], [4.1, 7.586, 16.859], [8.603, 8.992, 13.62]]}, "structure_after_r2SCAN": {"cell_angstrom": [10.5, 10.5, 28.0], "elements": "O O O O O Si Si O Si Si Si O Si Si O O O Si O Si Si O O Si Si Si O O O O O Si O O O O O O O O Si O O O Si O O O O O O O O Si O O O Si Si O Si Si Si O Si O Si O O O O O Hf O O O Hf O Hf O O O O O O O Hf O O O Hf Hf O O O O Hf O O O O O O Hf Hf O Hf O Hf O O Hf O O Hf Hf O O Hf O Hf O Hf O Hf O Hf O O Hf O Hf O O Hf O O O O O O O Hf Hf O Dy Al O Al O O Dy O O", "tags": "1010110000001111001011010011000100110011101000010101110010110100101101102112222212121122122122212121111111122221112221122112111222121212212112111111111111", "positions_angstrom": [[1.826, 10.296, 15.873], [6.463, 9.793, 5.463], [2.914, 6.786, 13.434], [7.145, 3.904, 5.844], [4.892, 8.342, 14.397], [9.276, 0.886, 9.191], [5.062, 9.721, 6.301], [4.737, 3.018, 6.387], [2.286, 0.317, 6.381], [1.471, 7.931, 7.65], [6.609, 5.971, 8.736], [3.157, 4.156, 8.117], [1.35, 6.612, 13.845], [0.56, 5.046, 11.47], [1.213, 8.254, 9.211], [7.799, 3.396, 12.745], [5.326, 6.929, 8.362], [5.747, 4.28, 6.579], [0.418, 6.19, 12.592], [3.699, 2.698, 7.577], [0.783, 9.306, 10.351], [5.014, 3.597, 11.01], [3.79, 0.089, 5.745], [7.599, 2.277, 13.88], [8.681, 3.822, 6.412], [6.807, 9.943, 8.73], [9.938, 10.208, 10.049], [4.043, 9.025, 11.103], [4.597, 8.189, 6.191], [6.177, 4.528, 8.13], [0.676, 4.201, 8.756], [4.16, 2.435, 10.336], [8.748, 3.639, 8.032], [8.982, 10.395, 5.524], [0.737, 3.641, 12.194], [6.89, 5.862, 10.285], [1.889, 9.407, 7.092], [8.011, 6.479, 8.015], [9.629, 2.288, 10.019], [7.649, 0.754, 9.214], [2.148, 4.204, 9.411], [4.516, 2.015, 8.796], [9.023, 2.282, 14.689], [9.978, 0.842, 7.74], [9.97, 1.032, 6.124], [5.452, 10.163, 7.84], [8.366, 7.775, 5.701], [2.577, 2.879, 10.239], [2.732, 6.909, 7.397], [1.929, 10.429, 10.664], [0.962, 0.732, 5.517], [3.023, -0.063, 13.138], [4.273, 1.099, 11.214], [3.287, 10.381, 11.563], [9.45, 2.54, 5.765], [2.49, 1.681, 7.254], [5.325, 7.113, 12.091], [7.912, 9.303, 6.042], [5.582, 8.622, 11.335], [6.452, 8.948, 9.989], [9.066, 6.73, 6.756], [4.513, 7.042, 13.566], [4.341, 6.862, 7.052], [4.889, 5.607, 6.147], [7.369, 9.821, 13.588], [9.337, 5.275, 6.074], [9.726, 3.813, 9.321], [6.246, 9.501, 12.485], [0.046, 7.358, 7.086], [1.891, 5.377, 10.526], [9.647, 4.878, 10.562], [7.828, 9.237, 7.676], [9.673, 8.997, 20.489], [9.39, 7.343, 16.363], [5.213, 5.682, 14.221], [0.286, 0.247, 20.21], [7.005, 7.246, 21.58], [5.854, 1.997, 22.02], [4.414, 1.995, 20.5], [3.045, 8.988, 21.962], [9.499, 8.975, 18.356], [0.601, 5.497, 22.025], [1.26, 2.074, 14.553], [5.854, 5.5, 22.02], [6.251, 2.366, 14.74], [9.448, 1.967, 18.386], [7.006, 3.748, 21.585], [3.044, 5.492, 21.973], [4.206, 8.994, 18.269], [0.287, 3.745, 20.213], [9.671, 1.997, 20.492], [2.922, 7.359, 17.97], [3.008, 0.245, 20.014], [5.534, 3.745, 20.204], [3.045, 1.987, 21.978], [4.137, 5.496, 18.319], [9.672, 5.497, 20.488], [6.546, 4.165, 16.99], [0.602, 1.994, 22.029], [6.978, 9.219, 17.753], [9.666, 0.167, 16.392], [1.361, 7.227, 16.815], [0.715, 8.059, 14.391], [5.417, 2.191, 16.504], [0.103, 5.654, 16.609], [1.676, 9.225, 18.137], [0.388, 8.941, 16.556], [5.535, 7.243, 20.194], [4.417, 5.493, 20.499], [3.011, 7.233, 20.014], [8.293, 2.001, 21.957], [8.088, 7.441, 17.845], [6.869, 9.884, 15.14], [4.192, 2.016, 18.371], [1.754, 7.242, 21.599], [1.752, 3.742, 21.605], [8.262, 3.747, 20.0], [1.442, 5.028, 17.954], [5.163, 5.516, 16.284], [8.261, 0.251, 20.0], [7.002, 0.248, 21.583], [9.028, 5.542, 18.302], [2.918, 0.273, 17.72], [8.293, 8.998, 21.95], [2.85, 3.679, 17.943], [4.028, 3.719, 16.285], [8.303, 0.213, 17.888], [3.009, 3.735, 20.021], [0.603, 8.995, 22.027], [4.418, 8.993, 20.491], [1.717, 2.029, 17.464], [1.754, 0.243, 21.601], [7.806, 0.843, 13.102], [0.29, 7.248, 20.205], [8.24, 3.606, 17.897], [5.854, 8.997, 22.013], [8.294, 5.501, 21.952], [7.063, 1.771, 17.568], [8.264, 7.245, 19.998], [9.736, 3.796, 16.559], [6.539, 6.966, 16.687], [5.532, 0.247, 20.198], [0.057, 1.988, 16.053], [5.464, 8.909, 16.224], [4.518, 0.332, 16.397], [10.057, 2.024, 12.573], [1.788, 0.419, 14.189], [1.088, 5.443, 14.934], [10.255, 8.921, 13.124], [0.42, 8.472, 11.631], [0.249, 0.079, 13.385], [6.298, 4.864, 11.996], [4.026, 7.197, 16.366], [8.579, 8.792, 13.446]]}, "notes_on_the_results": {"known_limit": "Where our DFT code holds a lanthanide's 4f shell in the core, it uses pslibrary's PAW files with an added f projector. That projector was set by agreement with VASP, so a repeat in VASP isn't wholly independent. "}, "run_times": ["melt and quench of 2 cells with the learned potential PET-MAD, 64 runs (154 atoms): 1,965 to 4,939 s each on 4 vCPUs (AMD EPYC, Intel Xeon).", "r²SCAN relaxation in our DFT code, 126 runs (154 atoms): 100 to 594 s each on 16 vCPUs (AMD EPYC, Intel Xeon).", "HSE06 single point in our DFT code, 4 runs (154 atoms): 413 to 609 s each on 16 vCPUs (AMD EPYC)."]}